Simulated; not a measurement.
{"formula": "SrLaSbTe", "space_group": "R3m", "property": "point defect", "of": {"defect": "Tb on La's site"}, "method": {"name": "HSE06 supercell at one k-point, with the atoms held where r²SCAN+rVV10 left them after a search in PBEsol, and corrected for its size, with the 4f electrons of Tb held in the core, as many as Tb³⁺ has", "program": "VASP 6.6.1, with our DFT code for the band gap and the permittivities, and pydefect 0.10.1 for the correction", "known_error": "This sort of defect wasn't checked systematically, but donors' levels deeper than 0.1 eV were 0.3 eV from measured ones on average, and anion vacancies' 0.5 eV; any level at which the 4f shell of Tb gains or loses an electron is missing, and so is any charge that needs one."}, "notes": ["Charges from +2 to −2 were calculated, in a supercell of 48 atoms whose images lie 12.4 Å apart. There, at one mean-value k-point, away from Γ, VASP relaxed 15 defect structures with PBEsol, and then, with r²SCAN+rVV10, the best at each charge that the defect held. A relaxation stops, often at its first step in the second functional, once it is predicted to gain under 4 meV more in the first or 8 meV in the second, and that gain is counted. One that runs out of steps may have up to 50 meV left. The size correction (after Kumagai and Oba) uses a static permittivity of 14.7 to 19.0 by axis.", "An electron that might trap itself beside it wasn't sought. Only the nearest neighbours are listed, so longer bonds may be left out.", "The remaining notes are on the crystal's structure and ground state.", "Without spin–orbit coupling, a narrow gap in r²SCAN+rVV10 of a compound of Sb, Te, Hg or Tl can be too wide as well as too narrow.", "With spin–orbit coupling a gap in r²SCAN+rVV10 is usually too narrow, so it needn't be nearer the real one than the gap without."], "caution": "Some of these results are doubtful; see the notes after them.", "values": {"host_band_gap_eV": 0.91, "stable_charges": [0], "transition_levels": []}, "structure": {"cell": {"a": 4.674, "c": 22.954}, "sites": [["Sr", "3a", 0, 0, 0], ["La", "3a", 0, 0, 0.4928], ["Sb", "3a", 0, 0, 0.7514], ["Te", "3a", 0, 0, 0.2448]], "relaxed_in": "r²SCAN+rVV10", "starting_structure": "a calculated one from the Alexandria database"}, "ground_state": {"method": "r²SCAN+rVV10", "program": "our DFT code", "energy_above_hull_meV_per_atom": 66, "magnetic_order": "none"}, "notes_on_the_results": {"notes": ["VASP then ran HSE06 on one of the defect's structures and on the perfect cell, with the atoms held. Those are the states that were stable in r²SCAN or might become so, and the hybrid hasn't tested any other charge. The valence-band top is the perfect cell's highest level, moved by r²SCAN's step from its k-point to the true top, and the gap of 0.9 eV is HSE06's by our DFT code. These values leave out spin–orbit coupling, which narrows the ground state's gap by 0.20 eV.", "The defect is neutral at every Fermi level, with no level found in the gap. No positive state was found to be stable in the gap. No negative state was found to be stable in the gap.", "Counting from the valence-band top, the study from r²SCAN+rVV10's energies, in the same gap, has no level in the gap.", "At a charge of 0, it has 3 Sb at 3.11 Å and 3 Te at 3.26 Å, where La had 3 Sb at 3.20 Å and 3 Te at 3.34 Å.", "The 4f electrons of Tb are held in the core, so any band edge, level or trapping that they would bring is left out. Much of the conduction-band bottom lies on La, whose 4f levels r²SCAN+rVV10 misplaces, so the defect's levels are less sure than usual."]}, "run_times": {"this_property": ["Our DFT code, r²SCAN single point, 2 runs (4 atoms): 5 s (64 k-points) and 9 s (256 k-points) on 4 vCPUs (AMD EPYC).", "Our DFT code, r²SCAN single point with band energies, 3 runs (4 atoms): from 6 s (108 k-points, bands at 4 k-points) to 13 s (196 k-points, bands at 98 k-points) on 4 vCPUs (AMD EPYC), summing to 27 s.", "Our DFT code, HSE06 single point (4 atoms, 108 k-points): 15 s on 16 vCPUs (AMD EPYC).", "Our DFT code, r²SCAN DFPT Γ-point phonons, permittivity and Born charges with their ground state (4 atoms, 196 k-points, further k-points of its own for the field's response): 38 s on 16 vCPUs (AMD EPYC).", "pydefect, finite-size charge corrections, 12 runs: 2 s each on 4 vCPUs, summing to 24 s.", "Its runs, timed or not, include those on the perfect crystal, and the semilocal search for the defect's structures."]}}